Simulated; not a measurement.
{"formula": "TiMn2P12", "space_group": "C2/c", "property": "Bader charges", "method": {"name": "r²SCAN, with Bader's analysis of the density", "program": "our DFT code", "known_error": "In our tests on over 100 crystals, our DFT code's and VASP's mean charges of an element differed by 0.01 e in the median, and by about 0.3 e at most, in perchlorates, where our DFT code's match a calculation with all the electrons."}, "notes": ["Sites are numbered by element in the order of the structure's list, and are given only where an element's atoms differ by 0.05 e or more.", "A range is over the atoms of one site, which the magnetic order or its distortion makes unlike.", "A Bader charge is not an oxidation state: in a salt it's usually smaller, and in an alloy it also counts how the atoms share the space.", "Our own script averages the atoms' charges, and gives any maximum of the density on a bond between two like atoms of a non-metal or metalloid to those atoms.", "Electrons between the atoms, as in an electride, count as an atom's unless the density has a maximum there.", "The remaining notes are on the crystal's structure and ground state.", "r²SCAN can give a metal moments that are too large, or that the real one lacks, and can choose the wrong order."], "caution": "The crystal's structure or ground state is in some doubt; see the notes after the results.", "values": {"mean_charges_e": {"Ti": 1.57, "Mn": 0.58, "P": -0.23}, "charges_of_unlike_sites_e": {"Mn": {"from": 0.55, "to": 0.6}, "P1": -0.27, "P2": -0.24, "P3": -0.28, "P4": -0.28, "P5": -0.2, "P6": {"from": -0.12, "to": -0.06}}, "mean_basin_volumes_Å3": {"Ti": 10.0, "Mn": 9.7, "P": 16.2}}, "structure": {"cell": {"a": 16.037, "b": 5.792, "c": 10.645, "beta": 115.22}, "sites": [["Ti", "4e", 0, 0.1972, 0.25], ["Mn", "8f", 0.1829, 0.3103, 0.0462], ["P", "8f", 0.0326, 0.4495, 0.9281], ["P", "8f", 0.0627, 0.148, 0.667], ["P", "8f", 0.1173, 0.0509, 0.508], ["P", "8f", 0.1572, 0.3254, 0.2438], ["P", "8f", 0.1782, 0.3266, 0.8364], ["P", "8f", 0.2261, 0.3202, 0.5744]], "relaxed_in": "r²SCAN", "starting_structure": "a calculated one from the Materials Project"}, "ground_state": {"method": "r²SCAN", "program": "our DFT code", "energy_above_hull_meV_per_atom": 5, "magnetic_order": "ferromagnetic"}, "notes_on_the_results": {"notes": ["The remaining notes are on the crystal's structure and ground state.", "In its magnetic order, a distortion shifts atoms by up to 0.03 Å, which is averaged out in the structure that is given.", "The ground state's bands, in r²SCAN, touch or overlap only slightly, and that functional can close a real gap."]}, "run_times": {"this_property": ["Our DFT code, r²SCAN single point with Bader charges (60 atoms, 120 k-points, spin-polarised): 16 min on 16 vCPUs (AMD EPYC)."]}}